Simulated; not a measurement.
{"formula": "C6H8CdI2N4", "space_group": "C2/c", "property": "band gap under pressure", "method": {"name": "r²SCAN+rVV10, from cells of slightly less and more volume with the shape and atoms relaxed, at 0 K", "program": "dft", "known_error": "In our tests of r²SCAN on nine mostly stiff crystals without moments, the gap's dE/d ln V was on average 1.0 eV from the measured one and its dE/dP 7 meV per GPa, though a soft crystal's error per GPa can be many times that."}, "notes": ["Its molecules, chains or layers are only weakly bound to one another, so the modulus, and any slope per GPa, is rough.", "The slopes leave out spin–orbit coupling, which can change them.", "The remaining notes are on the crystal's structure and ground state.", "The gap in r²SCAN+rVV10 is typically 20 to 30% too narrow, by our tests."], "caution": "Some of these results are doubtful; see the notes after them.", "values": {"gap_slope_with_pressure_meV_per_GPa": -58.0, "gap_slope_with_log_volume_eV": 0.77, "least_direct_gap_slope_with_log_volume_eV": -1.58, "hydrostatic_bulk_modulus_GPa": 13.2}, "structure": {"cell": {"a": 18.394, "b": 4.194, "c": 14.692, "beta": 94.44}, "sites": [["Cd", "4e", 0, 0.0557, 0.25], ["C", "8f", 0.1711, 0.1839, 0.1931], ["C", "8f", 0.1759, 0.0485, 0.559], ["C", "8f", 0.2169, 0.1331, 0.1227], ["N", "8f", 0.1066, 0.0433, 0.1739], ["N", "8f", 0.1108, 0.0958, 0.5922], ["H", "8f", 0.0677, 0.2232, 0.5643], ["H", "8f", 0.181, 0.3159, 0.2559], ["H", "8f", 0.1872, 0.1455, 0.4937], ["H", "8f", 0.2278, 0.2851, 0.8811], ["I", "8f", 0.0621, 0.4514, 0.8792]], "relaxed_in": "r²SCAN+rVV10", "starting_structure": "a measured one from the Crystallography Open Database"}, "ground_state": {"method": "r²SCAN+rVV10", "program": "dft", "energy_above_hull_meV_per_atom": 221, "band_gap_eV": 3.8, "band_gap_with_spin_orbit_eV": 3.73, "magnetic_order": "none"}, "notes_on_the_results": {"notes": ["With 2% less and more volume (steps of 0.02 in ln V), and the shape and atoms relaxed, the pressure changes by +0.28 and −0.24 GPa, which is a bulk modulus of 13.2 GPa. Each 1% of volume changes a by 0.32%, b by 0.31% and c by 0.34%, and the angles too.", "The r²SCAN+rVV10 gap changes by −14 meV when squeezed and by +16 meV when stretched, so dE/d ln V is 0.77 eV and dE/dP is −58.0 meV per GPa.", "The least direct gap changes by +32 meV when squeezed and by −31 meV when stretched, so its dE/d ln V is −1.58 eV and its dE/dP is 119.6 meV per GPa.", "Its elastic constants didn't settle whether the structure is mechanically stable, and these results are for it with its symmetry kept.", "A slope of under 1 eV in the volume is within the method's error, so even its sign is unsure."]}, "run_times": {"this_property": ["r²SCAN+rVV10 relaxation in a fixed cell, 9 runs (42 atoms, 80 k-points): from 25 s (1 step) to 72 s (9 steps) on 16 vCPUs (AMD EPYC), summing to 7.0 min.", "r²SCAN+rVV10 single point with band energies, 3 runs (42 atoms, 20 k-points, bands at 32 k-points): 15 to 17 s each on 16 vCPUs (AMD EPYC), summing to 48 s.", "Together these used 2.1 vCPU-hours."]}}